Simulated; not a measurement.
{"formula": "SiSe2", "space_group": "Ibam", "property": "surface energy and band edges", "of": {"face": "(1 0 0)", "termination": "Se, with Si at 1.29 Å beneath it as cut"}, "method": {"name": "r²SCAN+rVV10 on a slab, with HSE06 for the band edges that are marked so", "program": "dft", "known_error": "In our tests on ten faces, ionisation energies were on average 0.4 eV off in HSE06 and 0.8 in r²SCAN, and up to 1.1 and 1.7 too low (MgO), and seven faces' affinities 0.3 and 0.4 eV off on average, and up to 0.9 and 1.2; the surface energy is untested."}, "notes": ["Layers, chains or molecules can stay where the learned potential left them, with forces under the limit, so the outer atoms' moves are unsure.", "The cut breaks no bond between nearest neighbours.", "The slab is bare and stoichiometric. A learned potential (PET-OMat) chose its cut and starting positions, from which r²SCAN+rVV10 relaxed it, with its middle held. A reconstruction may have been missed.", "The remaining notes are on the crystal's structure and ground state.", "A real form can lie above another if it is made at high pressure or temperature. DFT can also misrank two forms, as r²SCAN puts rutile above anatase, and hcp Co above bcc.", "The gap in r²SCAN+rVV10 is typically 20 to 30% too narrow, by our tests."], "caution": "The crystal's structure or ground state is in some doubt; see the notes after the results.", "structure": {"cell": {"a": 5.998, "b": 9.571, "c": 5.849}, "sites": [["Si", "4a", 0, 0, 0.25], ["Se", "8j", 0.2146, 0.1244, 0]], "relaxed_in": "r²SCAN+rVV10", "starting_structure": "a measured one from the Crystallography Open Database", "slab": {"atoms": 42, "thickness_A": 21.0, "surface_cell": {"a": 5.85, "b": 9.57, "gamma": 90.0}}}, "values": {"surface_energy_J_per_m2": 0.14, "ionisation_energy_eV": 5.86, "electron_affinity_eV": 3.85, "ionisation_energy_hse06_eV": 6.22, "electron_affinity_hse06_eV": 3.59, "gap_at_face_eV": 2.01, "tensile_surface_stress_averaged_over_directions_N_per_m": 0.0, "outer_atoms_move_out_from_slab_middle_A": {"Se": 0.05}}, "ground_state": {"method": "r²SCAN+rVV10", "program": "dft", "energy_above_hull_meV_per_atom": 15, "magnetic_order": "none"}, "notes_on_the_results": {"notes": ["The remaining notes are on the crystal's structure and ground state.", "The crystal lies 15 meV per atom above another structure of this formula, one built by analogy with a form of SiS₂, in space group P2_1/c, whose strongest bonds, judged by their lengths, form layers."]}, "run_times": {"this_property": ["The learned potential PET-OMat, first guess at the structure, which DFT may not use (6 atoms): 8 s on 4 vCPUs (Intel Xeon).", "The learned potential PET-OMat, screening and relaxations of candidate slabs, 3 runs (at most 128 atoms): from 30 s (1 face) to 2.4 min (14 faces) on 16 vCPUs (AMD EPYC), summing to 3.5 min.", "r²SCAN+rVV10 relaxation in a fixed cell, 6 runs (cell with vacuum): from 38 s (30 atoms, 9 k-points, 2 steps) to 66 s (30 atoms, 6 k-points, 4 steps) on 16 vCPUs, summing to 5.2 min.", "r²SCAN+rVV10 single point, 8 runs: from 6 s (6 atoms, 80 k-points) to 74 s (18 atoms, 16 k-points, cell with vacuum) on 4 vCPUs, summing to 3.9 min.", "r²SCAN+rVV10 single point, 4 runs (cell with vacuum): from 17 s (30 atoms, 16 k-points) to 33 s (42 atoms, 12 k-points) on 16 vCPUs, summing to 99 s.", "r²SCAN+rVV10 single point with band energies, 3 runs (cell with vacuum): from 64 s (24 atoms, 16 k-points, bands at 26 k-points) to 89 s (42 atoms, 12 k-points, bands at 18 k-points) on 16 vCPUs, summing to 3.8 min.", "r²SCAN+rVV10 single point with band energies, 2 runs (6 atoms, bands at 1 k-point): 10 s (48 k-points) and 11 s (4×4×4 k-mesh) on 4 vCPUs (Intel Xeon).", "HSE06 single point with band energies (6 atoms, 4×4×4 k-mesh, bands at 2 k-points): 26 s on 16 vCPUs (AMD EPYC).", "HSE06 single point, 3 runs (cell with vacuum): from 1.7 min (18 atoms, 9 k-points) to 7.0 min (30 atoms, 6 k-points) on 16 vCPUs (AMD EPYC), summing to 11 min.", "Together these used 7.0 vCPU-hours.", "These runs were for 3 cuts of its faces together."]}}